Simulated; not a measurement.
{"formula": "Na2CdCl4", "space_group": "Pbam", "property": "surface energy and band edges", "of": {"face": "(1 1 1)", "termination": "Cl, with Cl at 0.11 Å and Na at 0.19 Å beneath it as cut"}, "method": {"name": "r²SCAN on a slab, with HSE06 for the band edges that are marked so", "program": "dft", "known_error": "In our tests on ten faces, ionisation energies were on average 0.4 eV off in HSE06 and 0.8 in r²SCAN, and up to 1.1 and 1.7 too low (MgO), and seven faces' affinities 0.3 and 0.4 eV off on average, and up to 0.9 and 1.2; the surface energy is untested."}, "notes": ["The cut breaks 10.0 Na–Cl (2.82 to 3.47 Å) and 4.0 Cd–Cl (2.67 Å) bonds per nm², for the two new faces together.", "The slab is bare and stoichiometric. A learned potential (PET-OMat) chose its cut and starting positions, from which r²SCAN relaxed it, with its middle held. A reconstruction may have been missed.", "The remaining notes are on the crystal's structure and ground state.", "The gap of a halide in r²SCAN is typically 25 to 35% too narrow, by our tests."], "caution": "The crystal's structure or ground state is in some doubt; see the notes after the results.", "structure": {"cell": {"a": 7.002, "b": 11.986, "c": 3.928}, "sites": [["Na", "4g", 0.0877, 0.3178, 0], ["Cd", "2b", 0, 0, 0.5], ["Cl", "4g", 0.2478, 0.0434, 0], ["Cl", "4h", 0.1254, 0.7964, 0.5]], "relaxed_in": "r²SCAN", "starting_structure": "a calculated one from the Materials Project", "slab": {"atoms": 84, "thickness_A": 19.8, "surface_cell": {"a": 8.03, "b": 12.61, "gamma": 81.2}}}, "values": {"surface_energy_J_per_m2": 0.24, "ionisation_energy_eV": 7.41, "electron_affinity_eV": 3.03, "ionisation_energy_hse06_eV": 7.97, "electron_affinity_hse06_eV": 2.85, "gap_at_face_eV": 4.39, "tensile_surface_stress_averaged_over_directions_N_per_m": 0.2, "outer_atoms_move_out_from_slab_middle_A": {"Cl": 0.05}}, "ground_state": {"method": "r²SCAN", "program": "dft", "energy_above_hull_meV_per_atom": 5, "magnetic_order": "none"}, "notes_on_the_results": {"notes": ["The remaining notes are on the crystal's structure and ground state.", "Learned potentials relaxed some other structures of this formula and put them higher, and DFT didn't calculate them, so one may still be lower."]}, "run_times": {"this_property": ["The learned potential PET-OMat, first guess at the structure, which DFT may not use (14 atoms): 10 s on 4 vCPUs (Intel Xeon).", "The learned potential PET-OMat, screening and relaxations of candidate slabs, 3 runs (at most 128 atoms): from 49 s (1 face) to 6.1 min (12 faces) on 16 vCPUs, summing to 7.8 min.", "r²SCAN single point, 6 runs (cell with vacuum): from 6 s (28 atoms, 18 k-points) to 31 s (42 atoms, 12 k-points) on 16 vCPUs, summing to 1.9 min.", "r²SCAN single point, 10 runs: from 6 s (14 atoms, 54 k-points) to 2.2 min (56 atoms, 6 k-points, cell with vacuum) on 4 vCPUs, summing to 5.7 min.", "r²SCAN relaxation in a fixed cell, 6 runs (cell with vacuum): from 7 s (28 atoms, 15 k-points, 2 steps) to 62 s (42 atoms, 10 k-points, 6 steps) on 16 vCPUs, summing to 2.8 min.", "r²SCAN relaxation in a fixed cell, 2 runs (cell with vacuum): 49 s (14 atoms, 15 k-points, 4 steps) and 1.7 min (56 atoms, 4 k-points, 5 steps) on 4 vCPUs (Intel Xeon).", "r²SCAN single point with band energies, 4 runs (cell with vacuum): from 49 s (28 atoms, 18 k-points, bands at 26 k-points) to 1.7 min (42 atoms, 12 k-points, bands at 21 k-points) on 16 vCPUs, summing to 4.2 min.", "r²SCAN single point with band energies, 2 runs (14 atoms, bands at 1 k-point): 11 s (20 k-points) and 18 s (30 k-points) on 4 vCPUs (Intel Xeon).", "HSE06 single point with band energies (14 atoms, 20 k-points, bands at 3 k-points): 19 s on 16 vCPUs (Intel Xeon).", "HSE06 single point, 4 runs (cell with vacuum): from 28 s (14 atoms, 8 k-points) to 2.4 min (56 atoms, 2 k-points) on 16 vCPUs (Intel Xeon), summing to 4.3 min.", "Together these used 6.3 vCPU-hours.", "These runs were for 4 cuts of its faces together."]}}